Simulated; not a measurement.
{"formula": "DySI", "space_group": "Pmmn", "property": "electric field gradients and quadrupole couplings", "method": {"name": "r²SCAN+rVV10", "program": "our DFT code", "known_error": "In our tests on 74 crystals, 83 quadrupole couplings of various elements lay typically 10% from the measured ones, and within 25% four times in five, though small ones can be far off."}, "notes": ["The gradients are for atoms at rest. Vzz is the tensor's principal value of largest size. A coupling is the size of eQVzz/h, for the isotope's tabulated quadrupole moment Q (Stone, IAEA, INDC(NDS)-0833, 2021).", "Spin–orbit coupling is left out, which can move the gradients at and beside I. In our tests it moved some heavy elements' by next to nothing, and Bi's in Bi₂Se₃ by over half.", "Any hyperfine field from the 4f moments of Dy is left out.", "The remaining notes are on the crystal's structure and ground state.", "Dy is calculated as trivalent, with its 4f electrons held in the core, so their moment and levels are left out. Its PAW file is pslibrary's, regenerated with an added f projector that was set by agreement with VASP.", "The gap in r²SCAN+rVV10 is usually too narrow, but the 4f levels that are left out, above all Pr's and Tb's, can really lie inside a wide gap, and make the real one narrower still.", "With spin–orbit coupling a gap in r²SCAN+rVV10 is usually too narrow, so it needn't be nearer the real one than the gap without.", "The ground state's values with spin–orbit coupling are our DFT code's without it, plus the changes that VASP finds in r²SCAN, since our DFT code can't add it with our PAW files that hold 4f electrons in the core."], "caution": "Some of these results are doubtful; see the notes after them.", "values": {"sites": {"Dy": {"Vzz_1e21_V_per_m2": null}, "S": {"Vzz_1e21_V_per_m2": -0.4, "asymmetry": 0.93, "isotope": "33S", "quadrupole_coupling_size_MHz": 0.665, "highest_NQR_line_MHz": 0.377}, "I": {"Vzz_1e21_V_per_m2": -11.0, "asymmetry": 0.18, "Vzz_axis": "along b", "isotope": "127I", "quadrupole_coupling_size_MHz": 183, "highest_NQR_line_MHz": 54.4}}}, "structure": {"origin_choice": 2, "cell": {"a": 4.158, "b": 5.33, "c": 9.15}, "sites": [["Dy", "2a", 0.25, 0.25, 0.1219], ["S", "2b", 0.25, 0.75, 0.0717], ["I", "2b", 0.25, 0.75, 0.6379]], "relaxed_in": "r²SCAN+rVV10", "starting_structure": "a calculated one from the Materials Project"}, "ground_state": {"method": "r²SCAN+rVV10", "program": "our DFT code", "energy_above_hull_meV_per_atom": 0, "magnetic_order_without_4f_moments": "none"}, "notes_on_the_results": {"notes": ["In 10²¹ V/m², Vzz comes out as +2.84 (asymmetry 0.13) at Dy. That isn't given as a value, since the 4f electrons are frozen as a round shell, which leaves out their own gradient.", "By Löwdin's projections, I's p orbital along the axis of Vzz holds 1.84 electrons, and the two across it 1.74 each on average. These counts move charge from anions to cations, so they compare only between sites with like neighbours, and to about 0.03 electron. In our tests an imbalance of under 0.2 electron followed the gradient poorly.", "Where the asymmetry is near 1, Vzz's sign and axis say little.", "The remaining notes are on the crystal's structure and ground state.", "The ground state's band edges weren't searched for again with spin–orbit coupling, so its gap with that may be too wide."]}, "run_times": {"this_property": ["Our DFT code, r²SCAN+rVV10 single point with electric field gradients (6 atoms, 180 k-points): 15 s on 4 vCPUs (AMD EPYC).", "Our DFT code, r²SCAN+rVV10 single point (6 atoms, 180 k-points): 24 s on 4 vCPUs (AMD EPYC).", "Together these used 2.6 vCPU-minutes."]}}